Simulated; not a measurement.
{"formula": "La3Te4", "space_group": "I-43d", "property": "relaxed structure and ground state", "method": {"name": "r²SCANh", "program": "dft", "in_general": "The crystal is relaxed with density functional theory in a plane-wave PAW code, using r²SCANh, a hybrid of r²SCAN with a tenth of exact exchange, with spin. DFT starts from a learned potential's guess (PET-MAD or PET-OMat) where that lies near the starting structure, and from the starting structure too where the guess goes far. A few collinear magnetic orders are tried wherever a moment survives, and the relaxation keeps the starting symmetry unless such an order lowers it. All this is at 0 K, for perfectly ordered crystals, without zero-point energy, spin–orbit coupling, a Hubbard U or long-range dispersion forces. Here r²SCAN relaxes each crystal first and searches its magnetic orders. r²SCANh then relaxes it again on a coarser k-mesh, and its energy is corrected to the usual mesh by the change that r²SCAN shows between the two. That leaves an error of about 2 meV per atom in an insulator, and up to 20 in a metal. Where both functionals give a crystal no moments and a gap of over 0.15 eV, and r²SCAN shows that the coarser mesh displaces its structure, that is corrected in the same way."}, "notes": ["r²SCANh began from r²SCAN's result, and ran on a coarser k-mesh. Its energy is corrected to the usual mesh by the change that r²SCAN shows between the two, which in a metal leaves it uncertain by 5 to 20 meV per atom."], "values": {"volume_Å3_per_atom": 32.6, "density_g_per_cm3": 6.75, "formation_energy_eV_per_atom": -1.918, "band_gap_eV": 0.0, "magnetic_order": "none"}, "structure": {"cell": {"a": 9.701}, "sites": [["La", "12a", 0.375, 0, 0.25], ["Te", "16c", 0.075, 0.075, 0.075]], "relaxed_in": "r²SCANh", "starting_structure": "a measured one from the Crystallography Open Database", "before_relaxation": {"space_group": "I-43d", "cell": {"a": 9.619}, "sites": [["La", "12a", 0.375, 0, 0.25], ["Te", "16c", 0.083, 0.083, 0.083]]}}, "measured": ["Measured at an unlisted temperature: a = 9.619 Å (Inorganic Materials (USSR) 1, 943, 1965; COD 1537887). The relaxed volume is 2.6% larger. In the measured cell, the relaxed fractional coordinates put every atom within 0.14 Å of its measured place."], "notes_on_the_results": {"notes": ["Relaxed La₃Te₄: space group I-43d, 14 atoms in the primitive cell, 32.60 Å³ per atom, 6.75 g/cm³", "Neighbours: La has 8 Te (4 at 3.27 and 4 at 3.45 Å). Te has 6 La (3 at 3.27 and 3 at 3.45 Å).", "DFT ends in this structure both from the starting structure and from a learned potential's guess.", "Formation energy: −1.918 eV per atom, from double hcp La (space group P6_3/mmc) and trigonal Te (space group P3_121).", "Magnetism: no moments. No lower state with moments came from a search in r²SCAN. r²SCANh wasn't started with opposed spins, with which it often opens a gap in a salt whose d levels are partly filled. So such a state may lie lower.", "r²SCAN had relaxed the crystal to 32.74 Å³ per atom.", "Band gap (r²SCANh): none, so it is a metal."]}, "run_times": {"this_calculation": ["r²SCAN single point, 11 runs (14 atoms): from 10 s (5×5×5 k-mesh, light settings) to 23 s (6×6×6 k-mesh) on 4 vCPUs, summing to 3.0 min.", "r²SCAN single point, 4 runs (spin-polarised, light settings): from 22 s (14 atoms, 5×5×5 k-mesh) to 46 s (28 atoms, 54 k-points) on 16 vCPUs, summing to 2.2 min.", "r²SCAN relaxation (14 atoms, 5×5×5 k-mesh, 4 steps): 10 s on 16 vCPUs (AMD EPYC).", "r²SCAN relaxation (14 atoms, 32 k-points, 4 steps): 12 s on 4 vCPUs (AMD EPYC).", "r²SCAN+U single point, 11 runs (14 atoms): from 11 s (3×3×3 k-mesh, spin-polarised, light settings) to 32 s (128 k-points, spin-polarised, light settings) on 4 vCPUs, summing to 3.3 min.", "r²SCAN+U single point, 9 runs (spin-polarised): from 19 s (14 atoms, 5×5×5 k-mesh, light settings) to 3.6 min (28 atoms, 64 k-points, light settings) on 16 vCPUs, summing to 7.8 min.", "r²SCANh relaxation (14 atoms, 3×3×3 k-mesh, 4 steps): 2.4 min on 16 vCPUs (AMD EPYC).", "Together these used 3.8 vCPU-hours."]}}